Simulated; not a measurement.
{"formula": "MnAu6Sn", "space_group": "P4/mmm", "property": "relaxed structure and formation energy", "method": {"name": "r²SCAN", "program": "dft", "known_error": "On magnetic metals in our tests, it missed measured formation enthalpies by 0.08 eV per atom and volumes by 2% on average. Its competing phases and elements may have used any of our builds. Put on one zero, their energies agreed within 0.13 meV per atom in nine of ten, but about one magnetic run in fifty ended in another state."}, "notes": ["A learned potential took the relaxation's first steps, and DFT finished it. No distortion of lower symmetry was looked for, except any that an order of spins or orbitals brings, so the crystal may be unstable against one.", "The values with spin–orbit coupling rest on a further run, with no atom moved and the spins started along c. All the others leave it out.", "The hull is built from a list of measured and predicted phases of these elements, in the same method. Most of those were relaxed by a learned potential and then loosely by DFT, which in a few left the potential's cell as it was.", "In our tests the cohesive energies of 22 transition metals missed by 0.4 eV per atom on average, and a compound carries its elements' errors in proportion.", "The states at the Fermi level are averaged over about 0.1 eV.", "A label such as Au1 counts that element's sites, in the structure's order.", "The formation energy is relative to antiferromagnetic δ-Mn (lower in r²SCAN than its usual form), fcc Au and grey Sn.", "Our list of phases has no other structure of this formula, so none was compared.", "r²SCAN puts grey tin, the reference for Sn, about 0.1 eV per atom too far below white tin, the metal (against the real difference in Mehl et al., arXiv:2010.07168). So a metal's formation energy can be about 0.1 eV too high for each Sn atom, as our fit to measured intermetallics also finds, with a wide scatter. That changes its energy above the hull only where elemental Sn is a competing phase.", "r²SCAN can give a metal moments that are too large, or that the real one lacks, and can choose the wrong order."], "structure": {"cell": {"a": 4.128, "c": 8.482}, "sites": [["Mn", "1a", 0, 0, 0], ["Au", "1c", 0.5, 0.5, 0], ["Au", "1d", 0.5, 0.5, 0.5], ["Au", "4i", 0, 0.5, 0.2349], ["Sn", "1b", 0, 0, 0.5]], "relaxed_in": "r²SCAN", "before_relaxation": {"source": "a calculated one from the Alexandria database", "space_group": "P4/mmm", "cell": {"a": 4.161, "c": 8.559}, "sites": [["Mn", "1a", 0, 0, 0], ["Au", "1c", 0.5, 0.5, 0], ["Au", "1d", 0.5, 0.5, 0.5], ["Au", "4i", 0, 0.5, 0.2344], ["Sn", "1b", 0, 0, 0.5]]}}, "values": {"formation_energy_eV_per_atom": -0.08, "energy_above_hull_meV_per_atom": 77, "cohesive_energy_eV_per_atom": 3.46, "band_gap_eV": 0.0, "states_at_fermi_level_per_eV_per_atom": 0.36, "unenhanced_sommerfeld_coefficient_mJ_per_K2_per_mol_of_atoms": 0.86, "density_g_per_cm3": 15.57, "volume_Å3_per_atom": 18.07, "magnetic_order": "antiferromagnetic", "kind_of_order_is_decided_in_this_method": true, "net_moment_μB_per_formula_unit": 0.0, "formation_energy_with_spin_orbit_eV_per_atom": -0.079, "band_gap_with_spin_orbit_eV": 0.0, "states_at_fermi_level_with_spin_orbit_per_eV_per_atom": 0.37, "dimensions_of_bonding": 3, "is_polar": false, "nearest_neighbours_Å": {"Au–Au": 2.87, "Mn–Au": 2.87, "Au–Sn": 2.92}, "neighbours": {"Mn": "12 Au (8 at 2.87 and 4 at 2.92 Å) [cuboctahedron]", "Au1": "8 Au at 2.87 Å and 4 Mn at 2.92 Å [cuboctahedron]", "Au2": "4 Sn at 2.92 Å and 8 Au at 3.05 Å [cuboctahedron]", "Au3": "2 Mn at 2.87 Å, 8 Au (2 at 2.87, 4 at 2.92 and 2 at 3.05 Å) and 2 Sn at 3.05 Å [cuboctahedron]", "Sn": "12 Au (4 at 2.92 and 8 at 3.05 Å) [cuboctahedron]"}, "lowest_mixture_of_other_formulas": [{"formula": "MnAu4", "space_group": "I4/m", "share_of_atoms": 0.625, "formation_energy_eV_per_atom": -0.199, "structure_is_from": "the Materials Project"}, {"formula": "AuSn", "space_group": "P6_3/mmc", "share_of_atoms": 0.25, "formation_energy_eV_per_atom": -0.13, "structure_is_from": "the Materials Project"}, {"formula": "Au", "share_of_atoms": 0.125}], "energy_above_that_mixture_meV_per_atom": 77}, "run_times": {"relaxation_and_ground_state": ["The learned potential PET-OMat, first guess at the structure, which DFT may not use (8 atoms): 7 s on 4 vCPUs (AMD EPYC).", "r²SCAN single point, 8 runs (spin-polarised): from 7 s (8 atoms, 64 k-points) to 26 s (8 atoms, 576 k-points) on 4 vCPUs (AMD EPYC), summing to 2.1 min.", "r²SCAN single point, 4 runs (16 atoms, spin-polarised): from 10 s (196 k-points, light settings) to 23 s (150 k-points, light settings) on 16 vCPUs, summing to 65 s.", "r²SCAN relaxation (8 atoms, 294 k-points, spin-polarised, 5 steps): 7 s on 16 vCPUs (Intel Xeon).", "r²SCAN single point with band energies (16 atoms, 288 k-points, bands at 158 k-points, spin-polarised): 53 s on 16 vCPUs (AMD EPYC).", "r²SCAN single point with density of states (16 atoms, 72 k-points, 576-point k-mesh for the density of states, spin-polarised): 17 s on 16 vCPUs (AMD EPYC).", "r²SCAN+SOC single point with density of states (16 atoms, 72 k-points, 576-point k-mesh for the density of states): 62 s on 16 vCPUs (AMD EPYC).", "Together these used 63 vCPU-minutes."]}}